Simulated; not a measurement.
{"formula": "Sr6CaHf(BO3)6", "space_group": "R-3", "property": "point defect", "of": {"defect": "Li on Ca's site"}, "method": {"name": "DD-RSH-CAM supercell at one k-point, with the atoms held where r²SCAN left them after a search in PBEsol, and corrected for its size", "program": "VASP 6.6.1, with our DFT code for the band gap and the permittivities, and pydefect 0.10.1 for the correction", "known_error": "Four deep acceptors' levels were 0.4 to 1.2 eV deeper than measured."}, "notes": ["Charges from +3 to −1 were calculated, in a supercell of 128 atoms whose images lie 12.3 Å apart. There, at one mean-value k-point, away from Γ, VASP relaxed 17 defect structures with PBEsol, and then, with r²SCAN, the best at each charge that the defect held. A relaxation stops, often at its first step in the second functional, once it is predicted to gain under 4 meV more in the first or 8 meV in the second, and that gain is counted. One that runs out of steps may have up to 50 meV left. The size correction (after Kumagai and Oba) uses a static permittivity of 11.5 to 11.7 by axis.", "This Li has no valence electron left to give once the defect's charge is −1, so at +1 the further holes are on the host's atoms. Only the nearest neighbours are listed, so longer bonds may be left out.", "The remaining notes are on the crystal's structure and ground state.", "The gap in r²SCAN is typically 20 to 30% too narrow, by our tests."], "caution": "Some of these results are doubtful; see the notes after them.", "structure": {"cell": {"a": 12.291, "c": 9.325}, "sites": [["Sr", "18f", 0.0362, 0.4666, 0.3128], ["Ca", "3a", 0, 0, 0], ["Hf", "3b", 0, 0, 0.5], ["B", "18f", 0.0597, 0.1961, 0.2376], ["O", "18f", 0.0068, 0.2641, 0.1906], ["O", "18f", 0.0345, 0.8669, 0.1538], ["O", "18f", 0.0437, 0.1587, 0.3825]], "relaxed_in": "r²SCAN", "starting_structure": "a calculated one from the Materials Cloud three-dimensional crystals database, as copied in the data set Massive Atomic Diversity"}, "values": {"host_band_gap_eV": 8.57, "stable_charges": [2, 1, -1], "transition_levels": [{"charges": "+2/+1", "above_valence_band_eV": 0.86, "below_conduction_band_eV": 7.7}, {"charges": "+1/-1", "above_valence_band_eV": 2.57, "below_conduction_band_eV": 6.0}]}, "ground_state": {"method": "r²SCAN", "program": "our DFT code", "energy_above_hull_meV_per_atom": 0, "magnetic_order": "none"}, "notes_on_the_results": {"notes": ["VASP then ran DD-RSH-CAM on four of the defect's structures and on the perfect cell, with the atoms held. Those are the states that were stable in r²SCAN or might become so, and the hybrid hasn't tested any other charge. The valence-band top is the perfect cell's highest level, moved by r²SCAN's step from its k-point to the true top, and the gap of 8.6 eV is DD-RSH-CAM's by our DFT code. These values leave out spin–orbit coupling, which narrows the ground state's gap by 0.03 eV. DD-RSH-CAM's share of exact exchange falls from 100% at short range to 33% at long range, which is the inverse of the crystal's electronic permittivity, and is half way between at 0.3 Å. Where a band edge is made of d levels whose shell isn't full, DD-RSH-CAM's gap can be far too wide: by 1 to 3 eV in the monoxides from MnO to NiO (Liu et al., 2020, J. Phys.: Condens. Matter 32, 015502). In our tests it is 0.7 eV too wide in TiO₂, whose shell is empty, and in LiCoO₂, whose cobalt has no moment, it is 6.5 eV where HSE06 gives 4.2.", "As the Fermi level rises through the gap, the defect's charge goes from +2 to +1, then −1. (+2/+1) lies 0.86 eV above the valence-band top and 7.70 eV below the conduction-band bottom. (+1/−1) lies 2.57 eV above the valence-band top and 6.00 eV below the conduction-band bottom. It takes more than one electron at once (negative U), and there the charge 0 lies 0.15 eV higher.", "Counting from the valence-band top, the study from r²SCAN's energies, in HSE06's gap of 6.5 eV, has (+1/−1) at 0.89 eV. That puts (+1/−1) 5.57 eV below HSE06's conduction-band bottom.", "At a charge of −1, it has 6 O at 2.32 to 2.40 Å, where Ca had 6 O at 2.37 Å. At a charge of +1, it has 4 O at 2.03 to 2.23 Å, where Ca had 6 O at 2.37 Å (of which 2 O are now 2.67 to 2.99 Å away), and lies 0.7 Å off the site, and one B atom has moved 1.1 Å towards the defect's site, and two O have formed a bond of 1.54 Å. At a charge of +2, with one unpaired electron and 69% of the atoms' spin on one O, it has 4 O at 2.03 to 2.19 Å, where Ca had 6 O at 2.37 Å (of which 2 O are now 2.63 to 2.96 Å away), and lies 0.6 Å off the site, and one B atom has moved 1.1 Å towards the defect's site, and two O have formed a bond of 1.55 Å.", "At a charge of +2, DD-RSH-CAM leaves a force of 4.5 eV/Å, net of any in the perfect cell, on an atom, so that state might gain up to some tenths of an eV by relaxing.", "In the study in r²SCAN, the last hole at a charge of +2 is bound hardly more deeply, if at all, than one that traps itself in the perfect crystal, which gains 1.06 eV with its self-interaction avoided. So it may belong or pass to the host, and that charge may not be stable."]}, "run_times": {"this_property": ["Our DFT code, r²SCAN DFPT permittivity and Born charges with their ground state (32 atoms, 3×3×3 k-mesh, further k-points of its own for the field's response): 21 s on 16 vCPUs (AMD EPYC).", "Our DFT code, RPA@r²SCAN dielectric matrix at one q-point with its ground state (32 atoms, 1 k-point, 1,697 empty bands, 150 eV screening cutoff): 35 s on 16 vCPUs (AMD EPYC).", "Our DFT code, DD-RSH-CAM single point (32 atoms, 3×3×3 k-mesh): 1.8 min on 16 vCPUs (AMD EPYC).", "Our DFT code, DD-RSH-CAM's screened stand-in single point with band energies (32 atoms, 3×3×3 k-mesh, bands at 1 k-point): 2.1 min on 16 vCPUs (AMD EPYC).", "Our DFT code, HSE06 single point with band energies (32 atoms, 3×3×3 k-mesh, bands at 1 k-point): 1.8 min on 16 vCPUs (AMD EPYC).", "Our DFT code, r²SCAN single point with band energies (32 atoms, 54 k-points, bands at 4 k-points): 8 s on 16 vCPUs (AMD EPYC).", "Our DFT code, r²SCAN DFPT Γ-point phonons, permittivity and Born charges with their ground state (32 atoms, 3×3×3 k-mesh, further k-points of its own for the field's response): 65 s on 16 vCPUs (AMD EPYC).", "pydefect, finite-size charge corrections, 20 runs: 2 to 3 s each on 4 vCPUs, summing to 50 s.", "Its runs, timed or not, include those on the perfect crystal, and the semilocal search for the defect's structures."]}}